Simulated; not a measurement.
{"formula": "La2Ag3Al", "space_group": "Fmmm", "property": "orbital make-up of the electronic states", "method": {"name": "r²SCAN, with Löwdin's projections of the states", "program": "our DFT code", "known_error": "In our tests on 61 crystals, our DFT code and VASP agreed within 0.05 eV on a centre and 1 point on a share nine times in ten, but another choice of orbitals often changes a share by 10 to 60% of itself, and typically moves a centre by 0.1 eV, or by 0.3 for an early metal's d and 0.7 for a metal's p."}, "notes": ["Our DFT code projects the states on free atoms' orbitals, made orthogonal by Löwdin's method, and our own script averages over energy, so counts and shares are approximate.", "A shell's centre is the mean energy of the middle 80% of its filled states, over all its element's atoms, and its marks are the means around their 10% and 90% points. Its count includes its share of the bonds, so a formally empty shell has one too.", "Energies are from the Fermi level, and states are counted down to −12 eV, or −17 for La 5d and Al 3p. A shell may have gaps between its marks, so its centre is a mean and needn't be a level. Weight in a distant band can pull a mark far out, and the centre too.", "Densities of states are of both spins, and are converged to about 5%, except beside narrow peaks and in dips. Those at the Fermi level are averaged over about 0.1 eV, so beside a steep edge they take in its tail.", "The rest of the states lies in shells that aren't named, such as most elements' outer s, or in no orbital, as between the atoms. Most metals' empty p shells aren't projected on, so their neighbours' counts and shares take in part of that weight.", "The d shell of La is wide enough to take in part of the neighbours' states, so its weight in the filled states and at the Fermi level can be too high.", "The f shell of La is empty in the free atom, so its count is mixed in from other states, and its weight in the filled states and at the Fermi level depends much on the projection."], "caution": "The crystal's structure or ground state is in some doubt; see the notes after the results.", "structure": {"cell": {"a": 7.418, "b": 9.535, "c": 16.648}, "sites": [["La", "8f", 0.25, 0.25, 0.25], ["La", "8g", 0.2393, 0, 0], ["Ag", "8i", 0, 0, 0.1713], ["Ag", "16m", 0, 0.2414, 0.4152], ["Al", "8i", 0, 0, 0.3342]], "relaxed_in": "r²SCAN", "starting_structure": "a calculated one from the Alexandria database"}, "values": {"filled_shells": {"La 5d": {"electrons_per_atom": 2.3, "centre_eV": -1.99, "lower_mark_eV": -5.4, "upper_mark_eV": -0.2}, "La 4f": {"electrons_per_atom": 0.2, "centre_eV": -1.55, "lower_mark_eV": -5.2, "upper_mark_eV": -0.1}, "Ag 4d": {"electrons_per_atom": 9.7, "centre_eV": -5.08, "lower_mark_eV": -5.7, "upper_mark_eV": -4.3}, "Al 3p": {"electrons_per_atom": 2.3, "centre_eV": -1.78, "lower_mark_eV": -4.8, "upper_mark_eV": -0.2}}, "states_at_the_fermi_level_per_eV_per_atom": 0.8, "mean_states_per_eV_per_atom_in_ranges_from_the_fermi_level": {"−1.5 to 0 eV": 0.54, "−0.3 to 0 eV": 0.75, "0 to 0.3 eV": 0.79, "0 to 1.5 eV": 0.76}, "shares_at_the_fermi_level_percent": {"La 5d": 49, "Al 3p": 22, "La 4f": 6, "Ag 4d": 4, "the rest": 19}, "states_at_the_fermi_level_per_eV_per_atom_of_its_element": {"La 5d": 1.18, "La 4f": 0.14, "Ag 4d": 0.063, "Al 3p": 1.05}}, "ground_state": {"method": "r²SCAN", "program": "our DFT code", "energy_above_hull_meV_per_atom": 45, "magnetic_order": "none"}, "notes_on_the_results": {"notes": ["Within 1.5 eV of the Fermi level the density of states, per eV and atom and averaged over about 0.1 eV, is highest (0.91) at +1.00 eV. Within 1.5 eV of the Fermi level it is lowest (0.27) at −1.40 eV.", "The remaining notes are on the crystal's structure and ground state.", "Another structure of this formula, one built by analogy with a form of Sm₂Ag₃Al, in space group Cm, lies 29 meV per atom below the crystal."]}, "run_times": {"this_property": ["Our DFT code, r²SCAN single point with density of states (12 atoms, 7×7×7 k-mesh, 12×12×12 k-mesh for the density of states): 94 s on 16 vCPUs (Intel Xeon)."]}}